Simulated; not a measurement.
{"formula": "HfPt7Si2", "space_group": "I4/mmm", "property": "relaxed structure and formation energy", "method": {"name": "r²SCAN", "program": "our DFT code", "known_error": "On alloys and other crystals with few anions or none in our tests, it missed measured formation enthalpies by 0.05 eV per atom and volumes by 1.5% on average. Its competing phases and elements may have used any of our builds. Put on one zero, their energies agreed within 0.13 meV per atom in nine of ten, but about one magnetic run in fifty ended in another state."}, "notes": ["A learned potential took the relaxation's first steps, and DFT finished it. No distortion of lower symmetry was looked for, except any that an order of spins or orbitals brings, so the crystal may be unstable against one.", "The values with spin–orbit coupling rest on a further run, with no atom moved. All the others leave it out. In our tests on six compounds, our DFT code and VASP differed by 0.01 eV per atom on average in the coupling's effect on the formation energy.", "The hull is built from a list of measured and predicted phases of these elements, in the same method. Most of those were relaxed by a learned potential and then loosely by DFT, which in a few left the potential's cell as it was.", "In our tests the cohesive energies of 22 transition metals missed by 0.4 eV per atom on average, and a compound carries its elements' errors in proportion.", "The states at the Fermi level are averaged over about 0.1 eV.", "A label such as Pt1 counts that element's sites, in the structure's order.", "The formation energy is relative to hcp Hf, fcc Pt and diamond Si.", "Our list of phases has no other structure of this formula, so none was compared."], "values": {"formation_energy_eV_per_atom": -0.95, "energy_above_hull_meV_per_atom": 5, "cohesive_energy_eV_per_atom": 6.5, "band_gap_eV": 0.0, "states_at_fermi_level_per_eV_per_atom": 0.22, "unenhanced_sommerfeld_coefficient_mJ_per_K2_per_mol_of_atoms": 0.51, "density_g_per_cm3": 16.94, "volume_Å3_per_atom": 15.68, "magnetic_order": "none", "formation_energy_with_spin_orbit_eV_per_atom": -0.911, "band_gap_with_spin_orbit_eV": 0.0, "states_at_fermi_level_with_spin_orbit_per_eV_per_atom": 0.24, "dimensions_of_bonding": 3, "is_polar": false, "nearest_neighbours_Å": {"Pt–Si": 2.45, "Hf–Pt": 2.82}, "neighbours": {"Hf": "12 Pt (4 at 2.82 and 8 at 2.85 Å) [cuboctahedron]", "Pt1": "4 Hf at 2.82 Å and 8 Pt at 2.85 Å [cuboctahedron]", "Pt2": "4 Si at 2.47 Å and 6 Pt (4 at 2.82 and 2 at 2.90 Å)", "Pt3": "2 Si at 2.45 Å (109° apart), 7 Pt (4 at 2.82, 2 at 2.85 and 1 at 2.90 Å) and 2 Hf at 2.85 Å", "Si": "8 Pt (4 at 2.45 and 4 at 2.47 Å) [cube]"}, "shortest_distances_of_other_pairs_Å": {"Hf–Hf": 3.99, "Si–Si": 3.99}, "lowest_mixture_of_other_formulas": [{"formula": "HfPt5Si", "space_group": "P4/mmm", "share_of_atoms": 0.7, "formation_energy_eV_per_atom": -1.035, "structure_is_by_analogy": true}, {"formula": "Pt2Si", "space_group": "I4/mmm", "share_of_atoms": 0.3, "formation_energy_eV_per_atom": -0.769, "structure_is_from": "the Materials Project"}], "energy_above_that_mixture_meV_per_atom": 5}, "structure": {"cell": {"a": 3.985, "c": 19.749}, "sites": [["Hf", "2a", 0, 0, 0], ["Pt", "2b", 0, 0, 0.5], ["Pt", "4d", 0, 0.5, 0.25], ["Pt", "8g", 0, 0.5, 0.1032], ["Si", "4e", 0, 0, 0.3242]], "relaxed_in": "r²SCAN", "before_relaxation": {"source": "a guess, made by putting other elements into another crystal's structure, and relaxing or resizing it with learned potentials", "space_group": "I4/mmm", "cell": {"a": 3.983, "c": 19.785}, "sites": [["Hf", "2a", 0, 0, 0], ["Pt", "2b", 0, 0, 0.5], ["Pt", "4d", 0, 0.5, 0.25], ["Pt", "8g", 0, 0.5, 0.1031], ["Si", "4e", 0, 0, 0.3245]]}}, "notes_on_the_results": {"notes": ["The relaxed crystal is itself among the listed phases, one built by analogy with a form of ScPt₇Si₂.", "No lower state came from starting with parallel spins.", "Its electrons could fill whole bands, but these overlap the next by at least 1.39 eV."]}, "run_times": {"relaxation_and_ground_state": ["The learned potential PET-MAD, first guess at the structure, which DFT may not use (10 atoms): 7 s on 4 vCPUs (AMD EPYC).", "Our DFT code, r²SCAN single point, 5 runs (10 atoms): from 10 s (243 k-points, light settings) to 19 s (675 k-points) on 4 vCPUs (AMD EPYC), summing to 72 s.", "Our DFT code, r²SCAN relaxation (10 atoms, 256 k-points, 4 steps): 19 s on 4 vCPUs (AMD EPYC).", "Our DFT code, r²SCAN relaxation (10 atoms, 675 k-points, 4 steps): 7 s on 16 vCPUs (AMD EPYC).", "Our DFT code, r²SCAN single point with band energies (10 atoms, 288 k-points, bands at 157 k-points): 9 s on 16 vCPUs (AMD EPYC).", "Our DFT code, r²SCAN single point with density of states (10 atoms, 144 k-points, 1,152-point k-mesh for the density of states): 17 s on 4 vCPUs (AMD EPYC).", "Our DFT code, r²SCAN+SOC single point with density of states (10 atoms, 144 k-points, 1,152-point k-mesh for the density of states): 22 s on 16 vCPUs (AMD EPYC).", "Together these used 18 vCPU-minutes."]}}